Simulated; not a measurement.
{"formula": "CaB3O5(OH)", "space_group": "Pna2_1", "property": "orbital make-up of the electronic states", "method": {"name": "r²SCAN, with Löwdin's projections of the states", "program": "our DFT code", "known_error": "In our tests on 61 crystals, our DFT code and VASP agreed within 0.05 eV on a centre and 1 point on a share nine times in ten, but another choice of orbitals often changes a share by 10 to 60% of itself, and typically moves a centre by 0.1 eV, or by 0.3 for an early metal's d and 0.7 for a metal's p."}, "notes": ["Our DFT code projects the states on free atoms' orbitals, made orthogonal by Löwdin's method, and our own script averages over energy, so counts and shares are approximate.", "A shell's centre is the mean energy of the middle 80% of its filled states, over all its element's atoms, and its marks are the means around their 10% and 90% points. Its count includes its share of the bonds, so a formally empty shell has one too.", "What a shell has below the lowest energy that is counted, as in the 2s bands of N, O and F, is left out, so its count can be short.", "Energies are from the valence-band top, and states are counted down to −12 eV. A shell may have gaps between its marks, so its centre is a mean and needn't be a level. Weight in a distant band can pull a mark far out, and the centre too.", "The shares of the highest filled and the lowest empty state are means over any states that are degenerate with them. Those within 0.3 eV can differ, since a flatter band nearby can outweigh that state.", "The empty d shell of Ca is projected on for the shares, and not for the counts.", "The d shell of Ca is wide enough to take in part of the neighbours' states, so its weight in the filled states can be too high.", "The remaining notes are on the crystal's structure and ground state.", "The gap in r²SCAN is typically 20 to 30% too narrow, by our tests."], "caution": "Some of these results are doubtful; see the notes after them.", "structure": {"cell": {"a": 13.479, "b": 6.949, "c": 4.387}, "sites": [["Ca", "4a", 0.0949, 0.205, 0], ["H", "4a", 0.0462, 0.483, 0.4731], ["B", "4a", 0.0716, 0.7128, 0.0333], ["B", "4a", 0.1439, 0.8444, 0.5529], ["B", "4a", 0.2309, 0.5946, 0.8373], ["O", "4a", 0.0319, 0.3463, 0.4561], ["O", "4a", 0.0699, 0.7551, 0.3569], ["O", "4a", 0.0966, 0.8801, 0.848], ["O", "4a", 0.1429, 0.5497, 0.9753], ["O", "4a", 0.1774, 0.0278, 0.4202], ["O", "4a", 0.2325, 0.7216, 0.5982]], "relaxed_in": "r²SCAN", "starting_structure": "a calculated one from the Materials Project"}, "values": {"filled_shells": {"H 1s": {"electrons_per_atom": 0.4, "centre_eV": -6.22, "lower_mark_eV": -8.0, "upper_mark_eV": -3.0}, "B 2p": {"electrons_per_atom": 1.1, "centre_eV": -5.23, "lower_mark_eV": -7.4, "upper_mark_eV": -2.3}, "O 2p": {"electrons_per_atom": 5.0, "centre_eV": -2.98, "lower_mark_eV": -7.1, "upper_mark_eV": -0.5}}, "shares_within_0.3_eV_of_the_valence_band_top_percent": {"O 2p": 96, "Ca 3d": 1, "B 2p": 1, "the rest": 2}, "shares_within_0.3_eV_of_the_conduction_band_bottom_percent": {"Ca 3d": 12, "B 2p": 5, "O 2p": 3, "H 1s": 2, "the rest": 77}, "shares_of_the_highest_filled_state_percent": {"O 2p": 97, "Ca 3d": 1, "B 2p": 1, "the rest": 1}, "shares_of_the_lowest_empty_state_percent": {"Ca 3d": 10, "H 1s": 3, "B 2p": 2, "O 2p": 1, "the rest": 83}}, "ground_state": {"method": "r²SCAN", "program": "our DFT code", "energy_above_hull_meV_per_atom": 0, "magnetic_order": "none"}, "notes_on_the_results": {"notes": ["The rest of the states lies in shells that aren't named, such as most elements' outer s, or in no orbital, as between the atoms. At the conduction-band bottom it is so large that the named shells are a poor description. Most metals' empty p shells aren't projected on, so their neighbours' counts and shares take in part of that weight."]}, "run_times": {"this_property": ["Our DFT code, r²SCAN single point with density of states, 2 runs (44 atoms, 72 k-points, 520-point k-mesh for the density of states): 1.9 min each on 16 vCPUs (AMD EPYC).", "Of these, the runs added for the analysis of the shells (methods run: r²SCAN) used 30 vCPU-minutes.", "Of these, the runs added for the analysis of the band edges (methods run: r²SCAN) used 31 vCPU-minutes.", "A calculation may also rest on runs that weren't added for it."]}}